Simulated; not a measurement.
{"formula": "CuSi2P3", "space_group": "Cc", "property": "self-trapping of a carrier as a small polaron", "of": {"carrier": "hole"}, "method": {"name": "r²SCAN supercell at one k-point, searched from several distortions in PBEsol, with the carrier's self-interaction avoided by taking its energy from an orbital of the distorted, neutral cell and its forces from a run with a twentieth of it", "program": "VASP 6.6.1, with our DFT code for the permittivities", "known_error": "In 34 cases in oxides and halides, of which only three were free holes, it agreed with measurement on whether a carrier traps itself."}, "notes": ["A starting distortion around a single atom was calculated for Cu and P, and for no other element.", "Only a few of the crystal's bonds and sites were distorted, so a trap elsewhere isn't ruled out."], "structure": {"cell": {"a": 6.383, "b": 11.104, "c": 6.389, "beta": 109.06}, "sites": [["Cu", "4a", 0, 0.0859, 0], ["Si", "4a", 0.0054, 0.249, 0.497], ["Si", "4a", 0.4834, 0.0824, 0.4958], ["P", "4a", 0.1176, 0.0832, 0.3729], ["P", "4a", 0.1245, 0.2526, 0.8769], ["P", "4a", 0.1267, 0.4183, 0.374]], "relaxed_in": "r²SCAN", "starting_structure": "a calculated one from the Alexandria database"}, "values": {"trapping_energy_eV": 0.0}, "ground_state": {"method": "r²SCAN", "program": "our DFT code", "energy_above_hull_meV_per_atom": 0, "magnetic_order": "none"}, "notes_on_the_results": {"notes": ["The supercell has 48 atoms, and its images lie 9.8 Å apart. In that cell, at one mean-value k-point, away from Γ, VASP relaxed five starting distortions with PBEsol, in which none bound the hole, and then the likeliest of them with r²SCAN. In r²SCAN, at that k-point, the undistorted cell's highest filled orbital is 49% on P and 47% on Cu, counting only what lies within spheres about the atoms.", "No self-trapped hole was found. From the likeliest starting structure it spread too far to count as localised in both functionals, even when the forces that it exerts on the atoms were artificially increased. So the trapping energy is given as 0. A large polaron, wider than the cell, isn't ruled out.", "The remaining notes are on the crystal's structure and ground state.", "At its size, the gap in r²SCAN is typically 20 to 40% too narrow, by our tests, and can be under half the real one."]}, "run_times": {"this_property": ["Our DFT code, r²SCAN single point (12 atoms, 36 k-points): 8 s on 4 vCPUs (AMD EPYC).", "Our DFT code, r²SCAN DFPT permittivity and Born charges with their ground state (12 atoms, 36 k-points): 66 s on 16 vCPUs (AMD EPYC).", "Our DFT code, r²SCAN DFPT Γ-point phonons with their ground state (12 atoms, 36 k-points): 7.7 min on 16 vCPUs (AMD EPYC)."]}}